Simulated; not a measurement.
{"formula": "Li2MgHgF8", "space_group": "Cmmm", "property": "relaxed structure and formation energy", "method": {"name": "r²SCAN", "program": "dft", "known_error": "On oxides and halides in our tests, it missed measured formation enthalpies by 0.07 eV per atom and volumes by 1% on average. Its competing phases and elements may have used any of our builds. Put on one zero, their energies agreed within 0.13 meV per atom in nine of ten, but about one magnetic run in fifty ended in another state."}, "notes": ["A learned potential took the relaxation's first steps, and DFT finished it. No distortion of lower symmetry was looked for, except any that an order of spins or orbitals brings, so the crystal may be unstable against one.", "The values with spin–orbit coupling rest on a further run, with no atom moved and the spins started along c. All the others leave it out.", "The hull is built from a list of measured and predicted phases of these elements, in the same method. Most of those were relaxed by a learned potential and then loosely by DFT, which in a few left the potential's cell as it was.", "A label such as F1 counts that element's sites, in the structure's order.", "The formation energy is relative to bcc Li, hcp Mg, solid Hg and F₂ molecules.", "Our list of phases has no other structure of this formula, so none was compared.", "Its gap is called direct or indirect in the zone of the magnetic cell, which is twice as large as the crystal's primitive cell and folds its bands.", "r²SCAN can choose the wrong magnetic order, or give one to a crystal that really has none."], "caution": "Some of these results are doubtful; see the notes after them.", "values": {"formation_energy_eV_per_atom": -2.39, "energy_above_hull_meV_per_atom": 71, "cohesive_energy_eV_per_atom": 3.42, "band_gap_eV": 0.4, "gap_is_direct": false, "least_direct_gap_eV": 0.45, "density_g_per_cm3": 4.69, "volume_Å3_per_atom": 11.53, "magnetic_order": "antiferromagnetic", "kind_of_order_is_decided_in_this_method": true, "net_moment_μB_per_formula_unit": 0.0, "formation_energy_with_spin_orbit_eV_per_atom": -2.399, "band_gap_with_spin_orbit_eV": 0.4, "dimensions_of_bonding": 3, "is_polar": false, "nearest_neighbours_Å": {"Li–F": 1.91, "Mg–F": 1.92, "Hg–F": 2.06}, "neighbours": {"Li": "6 F (2 at 1.91, 2 at 2.03 and 2 at 2.16 Å) [LiF₆ octahedron, uneven bonds, angles 67 to 103°]", "Mg": "6 F (2 at 1.92 and 4 at 2.03 Å) [MgF₆ octahedron, angles 81 to 99°]", "Hg": "6 F (2 at 2.06 and 4 at 2.11 Å) [HgF₆ octahedron, angles 77 to 103°]", "F1": "2 Li at 1.91 Å and 1 Mg at 1.92 Å", "F2": "1 Hg at 2.06 Å and 2 Li at 2.16 Å", "F3": "1 Mg at 2.03 Å, 1 Li at 2.03 Å and 1 Hg at 2.11 Å"}, "shortest_distances_of_other_pairs_Å": {"Li–Li": 2.77, "Mg–Hg": 3.19, "Li–Mg": 3.53, "Li–Hg": 3.71}, "lowest_mixture_of_other_formulas": [{"formula": "HgF4", "space_group": "P2_1/c", "share_of_atoms": 0.417, "formation_energy_eV_per_atom": -1.067, "structure_is_from": "our own calculations"}, {"formula": "LiF", "space_group": "Fm-3m", "share_of_atoms": 0.333, "formation_energy_eV_per_atom": -3.171, "structure_is_from": "the Materials Project"}, {"formula": "MgF2", "space_group": "P4_2/mnm", "share_of_atoms": 0.25, "formation_energy_eV_per_atom": -3.835, "structure_is_from": "the Materials Project"}], "energy_above_that_mixture_meV_per_atom": 71}, "structure": {"cell": {"a": 6.482, "b": 6.695, "c": 6.379}, "sites": [["Li", "4k", 0, 0, 0.2175], ["Mg", "2b", 0.5, 0, 0], ["Hg", "2c", 0.5, 0, 0.5], ["F", "4g", 0.2035, 0, 0], ["F", "4h", 0.1829, 0, 0.5], ["F", "8n", 0, 0.303, 0.2419]], "relaxed_in": "r²SCAN", "before_relaxation": {"source": "a calculated one from the Alexandria database", "space_group": "Cmmm", "cell": {"a": 6.593, "b": 6.78, "c": 6.564}, "sites": [["Li", "4k", 0, 0, 0.2215], ["Mg", "2b", 0.5, 0, 0], ["Hg", "2c", 0.5, 0, 0.5], ["F", "4g", 0.2024, 0, 0], ["F", "4h", 0.1835, 0, 0.5], ["F", "8n", 0, 0.3013, 0.2338]]}}, "notes_on_the_results": {"notes": ["Through its 6 F, Li shares edges with 2 Li, and corners with 4 Mg and 4 Hg. Through its 6 F, Mg shares edges with 2 Hg, and corners with 8 Li. Through its 6 F, Hg shares edges with 2 Mg, and corners with 8 Li.", "Spin–orbit coupling changes the gap by at most a third, and on average narrows the direct gaps by under a third of the least one, so the bands are taken not to be inverted by it.", "In r²SCAN, a gap as narrow as this crystal's is often half the real one, or less."]}, "run_times": {"relaxation_and_ground_state": ["The learned potential PET-MAD, first guess at the structure, which DFT may not use (12 atoms): 17 s on 4 vCPUs (AMD EPYC).", "r²SCAN single point, 10 runs: from 5 s (12 atoms, 108 k-points, spin-polarised, light settings) to 30 s (12 atoms, 256 k-points, spin-polarised) on 4 vCPUs, summing to 1.9 min.", "r²SCAN single point, 3 runs (24 atoms, spin-polarised): from 9 s (54 k-points, light settings) to 23 s (140 k-points) on 16 vCPUs (Intel Xeon), summing to 46 s.", "r²SCAN relaxation, 2 runs (spin-polarised, 6 steps): 13 s (12 atoms, 256 k-points) and 25 s (24 atoms, 72 k-points) on 16 vCPUs (Intel Xeon).", "r²SCAN single point with band energies, 4 runs (24 atoms, spin-polarised): from 10 s (48 k-points, bands at 14 k-points) to 52 s (140 k-points, bands at 161 k-points) on 16 vCPUs, summing to 1.7 min.", "r²SCAN+SOC single point with band energies, 2 runs (24 atoms, 48 k-points): 30 s (with a search for the band edges over many further k-points) and 33 s (bands at 14 k-points) on 16 vCPUs (Intel Xeon).", "Together these used 76 vCPU-minutes."]}}